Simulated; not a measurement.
{"formula": "LiFeMoO4Cl", "space_group": "P2_1/m", "property": "electronic permittivity and Born charges", "method": {"name": "HSE06 perturbation theory, with the ions held, on the structure from r²SCAN+U (U = 2.5 eV on Fe and 2.7 eV on Mo), in its magnetic order", "program": "dft", "known_error": "In our tests of HSE06 on 15 magnetic insulators, beside four in which it gave no value or didn't finish, the electronic permittivity was typically 6% from the measured one, and no crystal's mean error was much over 10%, except in two compounds of Eu, whose values were 20 and 51% too high."}, "notes": ["The indices and the reflectance, at normal incidence, hold well below the gap and above the vibrations, and the polarisability is by Clausius and Mossotti's relation. A single permittivity is a mean over directions, and the single index and the reflectance follow from the mean electronic permittivity. The principal indices are listed lowest first, and the birefringence is their spread.", "Tensors have x along a and y in the plane of a and b, and a Born tensor is that of the atom at its site's listed position, with a row for each direction of the field. An element's sites are numbered in the structure's order.", "The structure's stability wasn't tested in HSE06.", "The remaining notes are on the crystal's structure and ground state.", "In our tests on oxides, the gap in r²SCAN with a U missed measured ones by 0.5 eV on average, and was about as often too wide as too narrow.", "r²SCAN+U can choose the wrong magnetic order, or give one to a crystal that really has none."], "structure": {"cell": {"a": 5.061, "b": 6.879, "c": 7.094, "beta": 91.85}, "sites": [["Li", "2a", 0, 0, 0], ["Fe", "2e", 0.3193, 0.25, 0.2505], ["Mo", "2e", 0.5002, 0.25, 0.7632], ["O", "2e", 0.2467, 0.25, 0.9316], ["O", "2e", 0.3526, 0.25, 0.5389], ["O", "4f", 0.2975, 0.5396, 0.2058], ["Cl", "2e", 0.8119, 0.25, 0.2261]], "relaxed_in": "r²SCAN+U (U = 2.5 eV on Fe and 2.7 eV on Mo)", "starting_structure": "a measured one from the Crystallography Open Database"}, "values": {"electronic_permittivity": 3.37, "refractive_index": 1.84, "principal_refractive_indices": [1.778, 1.861, 1.867], "birefringence": 0.089, "reflectance_below_the_gap": 0.087, "electronic_polarisability_Å3_per_formula_unit": 13.0, "electronic_permittivity_tensor": [[3.16, 0, -0.01], [0, 3.46, 0], [-0.01, 0, 3.49]], "born_charges_e": [{"site": "Li", "mean": 1.3, "tensor": [[1.47, 0.24, 0.15], [-0.22, 1.24, -0.08], [-0.09, -0.09, 1.19]]}, {"site": "Fe", "mean": 2.74, "tensor": [[2.38, 0, -0.08], [0, 3.37, 0], [0.11, 0, 2.48]]}, {"site": "Mo", "mean": 4.21, "tensor": [[3.38, 0, -0.04], [0, 4.72, 0], [-0.22, 0, 4.53]]}, {"site": "O1", "mean": -1.79, "tensor": [[-1.87, 0, 0.84], [0, -0.99, 0], [1.4, 0, -2.51]]}, {"site": "O2", "mean": -1.51, "tensor": [[-0.75, 0, -0.42], [0, -0.71, 0], [-0.81, 0, -3.05]]}, {"site": "O3", "mean": -1.89, "tensor": [[-1.41, -0.69, -0.23], [-1.21, -3.34, -0.23], [-0.23, -0.2, -0.92]]}, {"site": "Cl", "mean": -1.18, "tensor": [[-1.79, 0, 0.01], [0, -0.94, 0], [0.07, 0, -0.8]]}]}, "ground_state": {"method": "r²SCAN+U", "program": "dft", "energy_above_hull_meV_per_atom": 0, "magnetic_order": "antiferromagnetic"}, "run_times": {"this_property": ["HSE06 single point (32 atoms, 8 k-points, spin-polarised): 4.1 min on 16 vCPUs (Intel Xeon).", "HSE06 DFPT permittivity and Born charges with their ground state (32 atoms, 8 k-points, further k-points of its own for the field's response, spin-polarised): 6.4 min on 32 vCPUs (AMD EPYC).", "Together these used 4.5 vCPU-hours."]}}